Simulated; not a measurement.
{"formula": "BaDy2CuO5", "space_group": "Pnma", "property": "dielectric response", "method": {"name": "r²SCAN finite displacements for the vibrations and the Born charges, by forces and Berry phases, and PBEsol+U (U = 7 eV on Cu) perturbation theory for the electronic permittivity, at 0 K, in its magnetic order and averaged over that order's domains", "program": "our DFT code", "known_error": "In our tests on magnetic insulators, nearly all with a U, PBEsol's electronic permittivity on its own structures was typically 17% above the measured one (17 crystals, whose mean errors ran from 5 to 40%), and in CrN, where it stood in as it does here, both permittivities were about 35% above those of one measured film, but no tested crystal had 4f in the core."}, "notes": ["The indices and the reflectance, at normal incidence, hold well below the gap and above the vibrations, and the polarisability is by Clausius and Mossotti's relation. A single permittivity is a mean over directions, and the single index and the reflectance follow from the mean electronic permittivity. The principal indices are listed lowest first, and the birefringence is their spread.", "Tensors have x along a and y in the plane of a and b, and a Born tensor is that of the atom at its site's listed position, with a row for each direction of the field. An element's sites are numbered in the structure's order.", "The listed frequencies are harmonic, at Γ and transverse, with each degenerate set given once. Stability away from Γ wasn't calculated.", "The remaining notes are on the crystal's structure and ground state.", "Dy is calculated as trivalent, with its 4f electrons held in the core, so their moment and levels are left out. Its PAW file is pslibrary's, regenerated with an added f projector that was set by agreement with VASP.", "r²SCAN can choose the wrong magnetic order, or give one to a crystal that really has none."], "caution": "Some of these results are doubtful; see the notes after them.", "structure": {"cell": {"a": 12.147, "b": 5.655, "c": 7.139}, "sites": [["Ba", "4c", 0.0949, 0.25, 0.0691], ["Dy", "4c", 0.2121, 0.25, 0.6148], ["Dy", "4c", 0.4257, 0.25, 0.8969], ["Cu", "4c", 0.3392, 0.25, 0.2837], ["O", "4c", 0.3998, 0.25, 0.5813], ["O", "8d", 0.0676, 0.5071, 0.6645], ["O", "8d", 0.2277, 0.0048, 0.3549]], "relaxed_in": "r²SCAN", "starting_structure": "a measured one from the Crystallography Open Database"}, "values": {"static_permittivity": 18.3, "electronic_permittivity": 5.22, "ionic_permittivity": 13.1, "refractive_index": 2.28, "principal_refractive_indices": [2.171, 2.337, 2.34], "birefringence": 0.168, "reflectance_below_the_gap": 0.153, "electronic_polarisability_Å3_per_formula_unit": 17.1, "static_permittivity_tensor": [[17.5, 0, 0], [0, 18.6, 0], [0, 0, 18.9]], "electronic_permittivity_tensor": [[5.46, 0, 0], [0, 5.47, 0], [0, 0, 4.71]], "born_charges_e": [{"site": "Ba", "mean": 2.8, "tensor": [[3.0, 0, 0.17], [0, 2.85, 0], [0.03, 0, 2.54]]}, {"site": "Dy1", "mean": 3.7, "tensor": [[3.47, 0, -0.42], [0, 3.75, 0], [-0.3, 0, 3.89]]}, {"site": "Dy2", "mean": 4.09, "tensor": [[4.38, 0, -0.21], [0, 3.82, 0], [0.16, 0, 4.07]]}, {"site": "Cu", "mean": 1.62, "tensor": [[1.62, 0, -0.36], [0, 1.94, 0], [-0.34, 0, 1.31]]}, {"site": "O1", "mean": -2.63, "tensor": [[-2.83, 0, 0.04], [0, -2.11, 0], [-0.08, 0, -2.96]]}, {"site": "O2", "mean": -2.38, "tensor": [[-2.58, -0.37, -0.2], [-0.42, -2.53, -0.17], [-0.03, -0.03, -2.04]]}, {"site": "O3", "mean": -2.41, "tensor": [[-2.24, -0.48, 0.14], [-0.54, -2.6, -0.29], [0.25, -0.31, -2.39]]}], "infrared_active_frequencies_cm-1": [75, 94, 94, 97, 99, 121, 127, 135, 138, 142, 156, 156, 168, 178, 185, 205, 232, 239, 244, 268, 282, 294, 301, 305, 319, 377, 379, 387, 395, 396, 415, 430, 449, 457, 497, 508, 553, 570, 593, 608], "permittivity_that_each_adds": [0.03, 0.19, 1.04, 1.09, 0.43, 0.08, 0.0, 0.0, 0.04, 0.02, 0.1, 0.77, 0.0, 0.0, 0.31, 1.49, 0.51, 0.13, 0.02, 2.05, 0.07, 1.15, 0.9, 0.0, 0.61, 0.75, 0.5, 0.09, 0.07, 0.0, 0.15, 0.08, 0.37, 0.0, 0.06, 0.0, 0.0, 0.0, 0.01, 0.0], "other_optical_frequencies_cm-1": [64, 65, 72, 73, 83, 98, 102, 104, 110, 111, 111, 119, 127, 128, 128, 135, 139, 141, 142, 160, 161, 162, 176, 180, 188, 189, 202, 220, 230, 233, 238, 242, 244, 249, 264, 269, 281, 299, 311, 317, 330, 331, 346, 360, 365, 371, 377, 391, 393, 396, 398, 424, 426, 439, 439, 455, 459, 474, 476, 495, 513, 541, 581, 589, 597], "highest_polar_longitudinal_frequency_cm-1": 610}, "measured": ["Measured: static permittivity 14.9 (ceramic, at 10.56 GHz)."], "ground_state": {"method": "r²SCAN", "program": "our DFT code", "energy_above_hull_meV_per_atom": 0, "magnetic_order_without_4f_moments": "antiferromagnetic"}, "notes_on_the_results": {"notes": ["Perturbation theory here doesn't take r²SCAN with spin, so the electronic permittivity is PBEsol+U's, on the same structure. HSE06 gave no electronic permittivity. One of its runs stopped before its end. So PBEsol stood in for HSE06, with a U of 7 eV on Cu. In our tests PBEsol+U's value was 8 to 34% above HSE06's in seven magnets, and 81% in one with a narrow gap, so it doesn't compare well with another crystal's in HSE06.", "Of the 13.1 that the ions add to the mean permittivity, 2.05 comes from the vibration at 268 cm⁻¹ (kinetic energy 73% O and 19% Dy), 1.49 from that at 205 cm⁻¹ (42% O, 35% Cu and 23% Dy) and 1.15 from that at 294 cm⁻¹ (82% O). The lowest vibration that adds 0.1 or more is at 94 cm⁻¹ (55% Ba and 40% Dy), and adds 0.19. The polar vibrations' mean frequency, weighted by what each adds and taken over inverse squares, is 167 cm⁻¹.", "The lowest optical vibration's kinetic energy is 59% Ba and 33% Dy, and the highest one's 100% O.", "The structure's symmetry forbids piezoelectricity.", "For comparison, the crystal was relaxed again and calculated wholly in PBEsol, with a U of 7 eV on Cu. Its volume there is 1.5% smaller. Its gap on the k-mesh is then 1.69 eV. That gives a mean electronic permittivity of 5.26 and a static one of 19.4, with the lowest vibration at 61 cm⁻¹. That relaxation, and any run in PBEsol with phonons or Berry phases, count in this record's times, but not in its values.", "The remaining notes are on the crystal's structure and ground state.", "Without a U, the gap in r²SCAN of a compound with moments on an open d shell can be several times too narrow."]}, "run_times": {"this_property": ["Our DFT code, r²SCAN finite-difference Γ-point phonons with their ground state (72 atoms, 16 k-points, spin-polarised): 4.9 h on 16 vCPUs (AMD EPYC).", "Our DFT code, r²SCAN single point with Berry-phase polarisation, 55 runs (72 atoms, 48 k-points, spin-polarised): 9.6 to 66 min each on 16 vCPUs, summing to 27 h.", "Our DFT code, HSE06 single point, unfinished (72 atoms, 8 k-points, spin-polarised): 5.0 h on 16 vCPUs (Intel Xeon).", "Our DFT code, PBEsol+U single point, 4 runs (72 atoms, spin-polarised): from 1.7 min (16 k-points) to 4.7 min (48 k-points) on 16 vCPUs, summing to 11 min.", "Our DFT code, PBEsol+U search for the lowest filling of the orbitals (72 atoms, 4 k-points, spin-polarised, light settings): 35 s on 4 vCPUs (AMD EPYC).", "Our DFT code, PBEsol+U single point with band energies, 2 runs (72 atoms, 48 k-points, bands at 56 k-points, spin-polarised): 6.7 to 15 min each on 32 vCPUs (AMD EPYC).", "Our DFT code, PBEsol+U single point with band energies, 4 runs (72 atoms, 48 k-points, spin-polarised): from 4.5 min (bands at 24 k-points) to 12 min (bands at 42 k-points) on 16 vCPUs, summing to 31 min.", "Our DFT code, PBEsol+U DFPT permittivity and Born charges with their ground state (72 atoms, 16 k-points, 128-point k-mesh for the field's response in a reduced basis, spin-polarised): 22 min on 32 vCPUs (AMD EPYC).", "Our DFT code, PBEsol+U relaxation (72 atoms, 16 k-points, spin-polarised, 8 steps): 10 min on 16 vCPUs (AMD EPYC).", "Our DFT code, PBEsol+U DFPT Γ-point phonons, permittivity and Born charges with their ground state (72 atoms, 16 k-points, 128-point k-mesh for the field's response in a reduced basis, spin-polarised): 4.1 h on 32 vCPUs (AMD EPYC).", "Together these used 757 vCPU-hours."]}}